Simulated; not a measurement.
{"formula": "BS", "space_group": "R3m", "property": "band gap under pressure", "method": {"name": "r²SCAN+rVV10, from cells of slightly less and more volume with the shape and atoms relaxed, at 0 K", "program": "dft", "known_error": "In our tests of r²SCAN on nine mostly stiff crystals without moments, the gap's dE/d ln V was on average 1.0 eV from the measured one and its dE/dP 7 meV per GPa, though a soft crystal's error per GPa can be many times that."}, "notes": ["Its molecules, chains or layers are only weakly bound to one another, so the modulus, and any slope per GPa, is rough.", "The remaining notes are on the crystal's structure and ground state.", "The gap in r²SCAN+rVV10 is typically 20 to 30% too narrow, by our tests."], "caution": "Some of these results are doubtful; see the notes after them.", "structure": {"cell": {"a": 3.035, "c": 20.69}, "sites": [["B", "3a", 0, 0, 0], ["B", "3a", 0, 0, 0.0833], ["S", "3a", 0, 0, 0.2925], ["S", "3a", 0, 0, 0.4575]], "relaxed_in": "r²SCAN+rVV10", "starting_structure": "a calculated one from the Alexandria database"}, "values": {"gap_slope_with_pressure_meV_per_GPa": null, "gap_slope_with_log_volume_eV": null, "least_direct_gap_slope_with_log_volume_eV": 2.8, "hydrostatic_bulk_modulus_GPa": 32.1}, "measured": ["Measured on BS (rhombohedral r-BS, R-3m): bulk modulus 42.2 GPa (powder, 300 K, synchrotron X-ray diffraction in diamond anvil cell)."], "ground_state": {"method": "r²SCAN+rVV10", "program": "dft", "energy_above_hull_meV_per_atom": 10, "band_gap_eV": 2.22, "magnetic_order": "none"}, "notes_on_the_results": {"notes": ["With 2% less and more volume (steps of 0.02 in ln V), and the shape and atoms relaxed, the pressure changes by +0.74 and −0.55 GPa, which is a bulk modulus of 32.1 GPa. Each 1% of volume changes a by 0.07% and c by 0.86%.", "The r²SCAN+rVV10 gap changes by −110 meV when squeezed and by +98 meV when stretched. Those make no single slope. The squeezed side alone gives a dE/d ln V of 5.49 eV and the stretched side 4.92, and neither counts as a result.", "The least direct gap changes by −60 meV when squeezed and by +52 meV when stretched, so its dE/d ln V is 2.80 eV and its dE/dP is −87.3 meV per GPa.", "The remaining notes are on the crystal's structure and ground state.", "The crystal's relaxation began in space group Cm with 4 atoms in the primitive cell, and ended within 0.03 Å of the higher symmetry of space group R3m.", "The crystal lies 10 meV per atom above another structure of this formula, one from our own calculations in space group C2/m."]}, "run_times": {"this_property": ["r²SCAN+rVV10 relaxation in a fixed cell, 9 runs (4 atoms, 720 k-points): from 3 s (1 step) to 10 s (3 steps) on 16 vCPUs, summing to 47 s.", "r²SCAN+rVV10 single point with band energies, 3 runs (4 atoms, 192 k-points): from 7 s to 8 s (both of those: bands at 121 k-points) on 4 vCPUs (Intel Xeon), summing to 22 s.", "Together these used 14 vCPU-minutes."]}}